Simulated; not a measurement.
{"property": "binding of a point defect to a dislocation", "host": "GaSb", "host_structure": "zinc-blende", "dislocation": "30° Shockley partial", "burgers_vector": "1/6⟨112⟩, 2.50 Å long", "line": "⟨110⟩", "glide_plane": "{111}", "core": "Sb core", "form": "glide set, with its core atoms paired along the line", "defect": "C in place of Ga", "series": ["Substitutes for Ga, and its vacancy, at the 30° Shockley partial (Sb core) in GaSb, by defect", "C in place of Ga at the dislocations of GaSb, by dislocation"], "definition": "The defect's energy in the perfect crystal less that at its best place found at the core, each over the same cell without it, so that a positive value means attraction. The defect is defined by the atoms added and removed, and may take any shape. The main value has the Fermi level at the middle of each method's own gap, and on each side the charge that HSE06 makes stable there, among those found. The cores' own bands keep their filling. The guest has left its site and is bonded to Ga, as when it changes places with a neighbour, both at the core and in the perfect crystal. No start had the guest and that neighbour far apart, which may be lower still.", "cell": "A periodic cell of 576 atoms, 17.3 Å long along the line, has two straight dislocations of opposite sign, joined by a ribbon of intrinsic stacking fault. Each lies 21 Å from the nearest other, and the cell was strained to cancel its mean stress, except along the line. The two cores are chemically unlike, and can carry opposite charges, which shifts each one's electrostatic potential. One dislocation takes the defect.", "method": "Plane-wave PAW DFT in our DFT code, at 0 K, with no vibrations or spin–orbit coupling. Every run has a cutoff of 330 eV (the middle of its fade, and below the program's default for many elements), with our DFT code's larger frozen core for Sb, and Gaussian smearing of 0.01 eV. r²SCAN relaxed the structures, at its own lattice. The values in HSE06 and a dielectric-dependent r²SCAN hybrid (6.4% exact exchange, which is 1/ε∞ in r²SCAN) are single points on those. Each supercell's energy follows our DFT code's search for lower electronic states, magnetic ones included. The reference is a perfect supercell of 576 atoms with the same length along the line. Forces are under 0.02 eV/Å, at the k-point (¼, ¼, ¼). Charged cells have Kumagai and Oba's correction, with r²SCAN's static permittivity (a mean of 16.8), and the two cells are aligned by the potential at the atoms farthest from the cores. A charge counts only where our own test finds its carriers bound to the defect, and not spread through the cell or along a core. A carrier that only a hybrid's own relaxation would trap is missed.", "search": "At the core the learned potential PET-MAD made 68 relaxations, from unlike sites and from random leaps. At each charge of the main search another learned potential relaxed 48 starts. DFT relaxed 43 structures: the lowest of those and some sites picked for their strain or bonding, and at other charges its own lowest and some with a bond opened, and some in which the guest had changed places with a neighbour, on selected bonds only. The perfect crystal was searched likewise, with 16 in DFT, some from such a change of places.", "known_errors": "This kind of calculation missed its small check against measurements. In Si, r²SCAN binds neutral O 44% and neutral B 90% more strongly than measured, and neutral Au 53% more weakly, though measurements average over sites. A weaker check of sites, mostly against images of nitride alloys, passed with 9 of 10: in eight cases in GaN, AlN and diamond (four from one experiment) r²SCAN puts the solute on the observed side of the core, as its size alone would, and in GaN it picks the dislocation that gathers more Al, but not the one that gathers more Mg. Binding energies in other hosts, and the charge levels, are unchecked. In 15 repeats, a cell with 1.8 times the atoms changed r²SCAN's binding by 0.025 eV (3%) on average, and by up to 0.08 eV (20%) for a charged dopant in GaAs. In 5, a longer line changed it by 0.016 eV (1%) on average. In 29 random cases, two searches from different seeds, one twice as wide and neither with exchanges of atoms, gave main values within 0.05 eV in 25. For a vacancy and an interstitial in SiC they differed by 0.6 and 0.7 eV (19 and 66%). In 6 cases the energy at some charge differed by over 0.1 eV, so the other charges and the levels are less sure. On 67 bindings in 14 semiconductors, r²SCAN in VASP differed by 0.024 eV (2%) on average, and at most by 0.18 eV (43%), for Cu in InP. That leaves out five in which VASP ended in another spin state, and those in which it gave no value. In 58 tests of r²SCAN, PBEsol and RPBE on small cells, these settings gave forces within 0.5% of those at 600 eV with the default cores.", "doubts": ["A charged defect's binding here includes the electrostatic potential of a charged line, which depends on the distance to the other core, and in a real crystal on its screening.", "Some of these results are doubtful; see the notes after them."], "charge": {"at_the_core": -1, "in_the_perfect_crystal": 1}, "binding_energy_eV": {"r²SCAN": 0.95, "HSE06": 0.96, "dielectric-dependent r²SCAN hybrid": 0.98}, "agreement": "All find attraction. They span 0.03 eV, or 3% of their mean size.", "by_charge": {"+1": {"r²SCAN at the core": "3 Ga + 1 Sb at 2.07–2.20 Å, 0.0 μB", "r²SCAN in the perfect crystal": "3 Ga + 1 Sb at 2.11–2.25 Å, 0.0 μB", "binding_eV": {"r²SCAN": 0.54, "HSE06": 0.58}}, "0": {"r²SCAN at the core": "3 Ga + 1 Sb at 2.05–2.24 Å, 1.0 μB, and metastable, as freeing carriers to a band gains 0.27 eV", "r²SCAN in the perfect crystal": "3 Ga + 1 Sb at 2.06–2.35 Å, 1.0 μB"}, "−1": {"r²SCAN at the core": "3 Ga + 1 Sb at 2.02–2.24 Å, 0.0 μB", "r²SCAN in the perfect crystal": "3 Ga + 1 Sb at 2.03–2.33 Å, 0.0 μB", "binding_eV": {"r²SCAN": 1.14, "HSE06": 1.23}}, "−2": {"r²SCAN at the core": "3 Sb at 2.16–2.17 Å, 1.0 μB, but not stable while the clean core is neutral, so the core itself may hold these carriers", "r²SCAN in the perfect crystal": "leaves electrons in a band"}, "−3": {"r²SCAN at the core": "3 Sb at 2.09–2.13 Å, 0.0 μB, but not stable while the clean core is neutral, so the core itself may hold these carriers", "r²SCAN in the perfect crystal": "leaves electrons in a band"}}, "charge_levels": {"about": "Transitions between the charges that count, in eV above the perfect crystal's valence edge, so with no shallow, hydrogen-like ones. HSE06 has only the charges that r²SCAN makes stable, or nearly so, in or near its gap, at the core or in the crystal. The core's are given only within the window in which the clean core stays neutral, as judged by the clean array's bands and by opening a bond to trap two carriers.", "r²SCAN": {"crystal's_gap": 0.42, "in_the_perfect_crystal": {"+1/0": 0.16}, "window": [0.09, 0.36], "at_the_core": "none found", "binding_eV_with_the_Fermi_level_at_the_window's_ends": [0.71, 1.05]}, "HSE06": {"crystal's_gap": 0.78, "in_the_perfect_crystal": {"+1/0": 0.4, "0/−1": 0.66}, "window": [0.1, 0.65], "at_the_core": {"+1/−1": 0.2}, "binding_eV_with_the_Fermi_level_at_the_window's_ends": [0.58, 1.23]}}, "by_place": {"about": "r²SCAN's binding at each unlike place that it relaxed, with the charge +1 there and in the perfect crystal. It leaves out 5 where the defect didn't hold that charge or the other dislocation changed, which may be lower. In the crystal the guest has changed places with a neighbour, so a place where it has kept its site is omitted, unless that is the best. Where the guest has left its site, x and y are its own, and the volume is that site's.", "columns": ["x from the core's middle (Å)", "y", "the clean site's volume (% over the crystal's)", "nearest atoms", "binding (eV)"], "rows": [[1.1, -4.6, -2.6, "3 Ga + 1 Sb at 2.07–2.20 Å", 0.54], [1.2, -4.7, 0.0, "3 Ga + 1 Sb at 2.06–2.24 Å", 0.47], [1.2, -4.7, -0.3, "3 Ga + 1 Sb at 2.07–2.21 Å", 0.43], [-1.5, -8.1, -2.6, "3 Ga + 1 Sb at 2.08–2.24 Å", 0.16]]}, "structures_in_r²SCAN": {"about": "Of the main states. Atoms are given in Å from the guest, with z along the line, and at the core y normal to {111}. The crystal's nearest neighbours are 2.66 Å apart. A Löwdin charge depends on its basis, and suits only a comparison of the two places.", "clean_core": {"period_ang": 8.67, "in_8.67_ang_of_line": {"rings_of_3_4_5_or_7_atoms": {"5": 3}, "atoms_without_their_four_usual_neighbours": {"Sb bonded to 3 Ga and 1 Sb": 2}}, "shortest_and_longest_bonds_ang": {"Ga–Sb": [2.61, 2.76], "Sb–Sb": [2.93, 2.93]}, "least_and_greatest_bond_angle_deg": [92, 123]}, "at_the_core": {"ang_from_the_core's_middle": 3.7, "side": "the extra half-plane's (compressed)", "clean_site's_Voronoi_volume_percent_over_the_crystal's": 7.4, "clean_site's_neighbours": {"Sb": 4}, "electron's_potential_energy_at_the_clean_site_over_the_far_atoms'_eV": -0.22, "nearest_atoms": "3 Ga + 1 Sb at 2.02–2.24 Å", "ang_off_its_site": 3.07, "host_atoms_that_moved_over_0.3_bonds": 1, "Lowdin_charge_e": -0.75, "moment_added_to_the_cell_muB": 0.0, "charge_correction_eV": 0.04, "shape": "The guest has left its site and is bonded to Ga, as when it changes places with a neighbour. The clean site is the one that it has left.", "atoms": ["C 0.00 0.00 0.00", "Ga 1.88 0.74 0.03", "Ga -1.00 0.65 -1.69", "Ga -0.02 -2.08 0.23", "Sb -1.36 0.53 1.69", "Sb 2.04 3.45 -0.13", "Sb 1.20 -3.43 -1.76", "Sb 3.53 0.04 -1.98", "Sb 3.45 0.02 2.18", "Sb -0.01 -0.02 -4.08", "Sb -2.46 -3.26 0.70", "Sb -3.56 -0.18 -2.10", "Sb -1.68 3.45 1.83", "Sb 1.14 -3.40 2.40", "Sb -1.64 3.33 -2.38", "Sb -0.19 -0.03 4.41"]}, "in_the_perfect_crystal": {"nearest_atoms": "3 Ga + 1 Sb at 2.11–2.25 Å", "ang_off_its_site": 2.74, "host_atoms_that_moved_over_0.3_bonds": 1, "Lowdin_charge_e": -0.69, "moment_added_to_the_cell_muB": 0.0, "charge_correction_eV": 0.04, "shape": "The guest has left its site and is bonded to Ga, as when it changes places with a neighbour.", "atoms": ["C 0.00 0.00 0.00", "Ga 2.00 0.66 0.00", "Ga -1.00 0.66 1.74", "Ga -1.00 0.66 -1.74", "Sb 0.00 -2.25 0.00", "Sb -1.21 3.35 2.10", "Sb -1.21 3.35 -2.10", "Sb 2.42 3.35 0.00", "Sb 3.63 -0.05 -2.09", "Sb 3.63 -0.05 2.09", "Sb -3.62 -0.05 2.10", "Sb -3.62 -0.05 -2.10", "Sb -0.01 -0.05 4.20", "Sb -0.01 -0.05 -4.21", "Sb 1.29 -3.57 2.24", "Sb 1.30 -3.58 -2.24", "Sb -2.59 -3.58 0.00"]}}, "notes_on_the_results": {"doubts": ["Our DFT code warned of gap_may_close in HSE06 and the dielectric-dependent r²SCAN hybrid."]}, "run_times": ["r²SCAN relaxation of the host alone in the dipole's cell, with a search for lower electronic states, in our DFT code (576 atoms): 65 s on one H100.", "a search of a defect's sites and shapes, with the learned potential PET-MAD, 2 runs (576 atoms): 145 to 182 s each on 16 vCPUs (Intel Xeon).", "r²SCAN relaxation of the defect in the dipole's cell, with a search for lower electronic states, in our DFT code, 43 runs (576 atoms): 63 to 444 s each on one H100.", "relaxations with a learned potential, and not DFT, 10 runs (576 atoms): 2 to 7 s each on one shared H100.", "r²SCAN relaxation of the host after the guest has left, in the dipole's cell, with a search for lower electronic states, in our DFT code, 7 runs (576 atoms): 65 to 84 s each on one H100.", "HSE06 single point of the defect in the dipole's cell, with a search for lower electronic states, in our DFT code, 2 runs (576 atoms): 147 to 152 s each on one H100.", "HSE06 single point of the host alone in the dipole's cell, with a search for lower electronic states, in our DFT code (576 atoms): 136 s on one H100.", "r²SCAN relaxation of carriers that the clean core traps, in the dipole's cell, with a search for lower electronic states, in our DFT code, 2 runs (576 atoms): 65 to 72 s each on one H100.", "HSE06 single point of carriers that the clean core traps, in the dipole's cell, with a search for lower electronic states, in our DFT code (576 atoms): 144 s on one H100.", "dielectric-dependent r²SCAN hybrid single point of the defect in the dipole's cell, with a search for lower electronic states, in our DFT code (576 atoms): 180 s on one H100.", "dielectric-dependent r²SCAN hybrid single point of the host alone in the dipole's cell, with a search for lower electronic states, in our DFT code (576 atoms): 178 s on one H100.", "r²SCAN relaxation of the host alone in the perfect supercell, with a search for lower electronic states, in our DFT code (576 atoms): 57 s on one H100.", "r²SCAN relaxation of the defect in the perfect supercell, with a search for lower electronic states, in our DFT code, 16 runs (576 atoms): 60 to 159 s each on one H100.", "HSE06 single point of the defect in the perfect supercell, with a search for lower electronic states, in our DFT code, 3 runs (576 atoms): 151 to 162 s each on one H100.", "HSE06 single point of the host alone in the perfect supercell, with a search for lower electronic states, in our DFT code (576 atoms): 136 s on one H100.", "dielectric-dependent r²SCAN hybrid single point of the defect in the perfect supercell, with a search for lower electronic states, in our DFT code (576 atoms): 177 s on one H100.", "dielectric-dependent r²SCAN hybrid single point of the host alone in the perfect supercell, with a search for lower electronic states, in our DFT code (576 atoms): 161 s on one H100."]}